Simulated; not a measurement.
{"formula": "NbW7", "space_group": "P4/mmm", "property": "plasma frequency and Fermi velocity", "method": {"name": "r²SCAN", "program": "The DFT code and BoltzTraP2 26.3.1", "known_error": "In our tests on 28 metals, its plasma frequencies missed the measured ones by 13% in the median and were mostly too high, most of all in the magnets Fe and FeSn, at 1.7 and 2.6 times the measured."}, "notes": ["BoltzTraP2 interpolated the bands from 390 irreducible k-points. The sums over the Fermi surface are at 300 K, without spin–orbit coupling. The plasma frequency is Drude's, unscreened. All electrons are taken to have one mean free path λ, which isn't calculated. Correlations that make electrons heavier are left out."], "structure": {"cell": {"a": 4.498, "c": 6.373}, "sites": [["Nb", "1a", 0, 0, 0], ["W", "1b", 0, 0, 0.5], ["W", "1c", 0.5, 0.5, 0], ["W", "1d", 0.5, 0.5, 0.5], ["W", "4i", 0, 0.5, 0.2521]], "relaxed_in": "r²SCAN", "starting_structure": "a calculated one from the Open Quantum Materials Database"}, "values": {"plasma_frequency_eV": 6.1, "rms_fermi_velocity_1e5_m_per_s": 8.64, "resistivity_times_mean_free_path_1e-16_ohm_m2": 13.1, "lowest_plasma_frequency_eV": 6.09, "highest_plasma_frequency_eV": 6.12, "resistivity_times_mean_free_path_along_best_axis_1e-16_ohm_m2": 12.3, "resistivity_times_mean_free_path_along_worst_axis_1e-16_ohm_m2": 13.5}, "ground_state": {"method": "r²SCAN", "program": "dft", "energy_above_hull_meV_per_atom": 2, "magnetic_order": "none"}, "notes_on_the_results": {"notes": ["The plasma frequency is 6.09 eV in the ab plane and 6.12 along c, with a root mean square of 6.10.", "The resistivity times λ is 13.5 × 10⁻¹⁶ Ω m² in the ab plane and 12.3 along c, with a harmonic mean of 13.1."]}, "run_times": {"this_property": ["r²SCAN single point with band energies, 2 runs (8 atoms, 360 k-points): 14 s (bands at 72 k-points) and 18 s (bands at 168 k-points) on 4 vCPUs (AMD EPYC).", "r²SCAN single point with band energies, 3 runs (8 atoms, 360 k-points): from 6 s to 9 s (both of those: bands at 320 k-points) on 16 vCPUs (AMD EPYC), summing to 23 s.", "BoltzTraP2, band interpolation and Boltzmann transport, 3 runs (8 atoms): from 18 s (11 bands, 168 irreducible k-points) to 22 s (12 bands, 390 irreducible k-points) on 4 vCPUs (AMD EPYC), summing to 60 s.", "Together these used 12 vCPU-minutes."]}}